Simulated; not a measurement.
{"formula": "ZrPtCu4", "space_group": "F-43m", "property": "electric field gradients and quadrupole couplings", "method": {"name": "r²SCAN", "program": "dft", "known_error": "In our tests on 74 crystals, 83 quadrupole couplings of various elements lay typically 10% from the measured ones, and within 25% four times in five, though small ones can be far off."}, "notes": ["The gradients are for atoms at rest. Vzz is the tensor's principal value of largest size. A coupling is the size of eQVzz/h, for the isotope's tabulated quadrupole moment Q (Stone, IAEA, INDC(NDS)-0833, 2021).", "Spin–orbit coupling is left out, which can move the gradients at and beside Pt. In our tests it moved some heavy elements' by next to nothing, and Bi's in Bi₂Se₃ by over half."], "structure": {"cell": {"a": 6.852}, "sites": [["Zr", "4a", 0, 0, 0], ["Pt", "4c", 0.25, 0.25, 0.25], ["Cu", "16e", 0.6244, 0.6244, 0.6244]], "relaxed_in": "r²SCAN", "starting_structure": "a calculated one, made by putting other elements into a structure from the Materials Project or the Crystallography Open Database and relaxing it with the learned potential PET-OMat"}, "values": {"sites": {"Zr": {"Vzz_1e21_V_per_m2": 0.0}, "Pt": {"Vzz_1e21_V_per_m2": 0.0}, "Cu": {"Vzz_1e21_V_per_m2": -2.15, "asymmetry": 0.0, "Vzz_axis": "along ⟨111⟩", "isotope": "63Cu", "quadrupole_coupling_size_MHz": 11.4, "highest_NQR_line_MHz": 5.71}}}, "ground_state": {"method": "r²SCAN", "program": "dft", "energy_above_hull_meV_per_atom": 0, "magnetic_order": "none"}, "notes_on_the_results": {"notes": ["Among the atoms of Cu, Vzz lies along 4 different directions.", "By Löwdin's projections, Cu's d orbitals hold 9.74 electrons, and dxy + dx²−y² − (dxz + dyz)/2 − dz² is −0.02, with z along the axis of Vzz. These counts move charge from anions to cations, so they compare only between sites with like neighbours, and to about 0.03 electron. A positive imbalance makes Vzz more positive, but uneven p orbitals, which aren't counted, often outweigh it."]}, "run_times": {"this_property": ["r²SCAN single point with electric field gradients, 2 runs (6 atoms): 15 s (13×13×13 k-mesh) and 30 s (17×17×17 k-mesh) on 4 vCPUs (AMD EPYC).", "r²SCAN single point (6 atoms, 10×10×10 k-mesh): 12 s on 4 vCPUs (AMD EPYC).", "Together these used 3.8 vCPU-minutes."]}}